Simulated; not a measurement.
{"formula": "MgSc2Br6", "space_group": "C2/m", "property": "band gap", "method": {"name": "HSE06, without phonons or spin–orbit coupling", "program": "dft", "known_error": "We have no test on such magnets, and in our tests on 44 magnetic insulators of 3d metals HSE06 missed the measured gap by 0.7 eV on average."}, "notes": ["Whether the gap is direct is judged in the zone of the magnetic cell, which is twice as large as the crystal's primitive cell and folds its bands.", "The remaining notes are on the crystal's structure and ground state.", "r²SCAN+rVV10 can choose the wrong magnetic order, or give one to a crystal that really has none."], "caution": "The crystal's structure or ground state is in some doubt; see the notes after the results.", "structure": {"cell": {"a": 14.5, "b": 3.752, "c": 9.26, "beta": 108.41}, "sites": [["Mg", "2a", 0, 0, 0], ["Sc", "4i", 0.317, 0, 0.639], ["Br", "4i", 0.0367, 0, 0.3028], ["Br", "4i", 0.3172, 0, 0.3462], ["Br", "4i", 0.3654, 0, 0.9616]], "relaxed_in": "r²SCAN+rVV10", "starting_structure": "a calculated one from the Alexandria database"}, "values": {"band_gap_eV": 0.81, "gap_type": "direct", "least_direct_gap_eV": 0.81, "sizes_of_the_largest_moments_within_atomic_spheres_μB": {"Sc": 0.57}}, "ground_state": {"method": "r²SCAN+rVV10", "program": "dft", "energy_above_hull_meV_per_atom": 9, "band_gap_eV": 0.31, "magnetic_order": "antiferromagnetic", "kind_of_order_is_decided_in_this_method": false}, "notes_on_the_results": {"notes": ["The remaining notes are on the crystal's structure and ground state.", "The magnetic order is undecided, since the lowest states are too close to rank with confidence."]}, "run_times": {"this_property": ["HSE06 single point with band energies (18 atoms, 24 k-points, bands at 8 k-points, spin-polarised): 57 s on 32 vCPUs (Intel Xeon)."]}}